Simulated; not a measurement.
{"material": "amorphous Sn₇₅Ga₁₆In₉ oxide", "nominal_atomic_percent": {"Ga": 5.57, "In": 3.13, "O": 65.22, "Sn": 26.09}, "how_its_cells_were_made": "The learned potential PET-MAD-S 1.6 cooled 6 melts of about 100 atoms (starting temperature 3200 to 3600 K) at 71 to 80 K/ps, with its pressure corrected to DFT's, to 45% of their starting temperature, and then to 300 K in a few ps. VASP, in r²SCAN+rVV10 without spin, then relaxed each glass's atoms and volume at 0 K. Springs kept the hot anions from pairing. So fast a quench leaves more disorder than a real glass has, and the composition may really crystallise or unmix.", "cells": 6, "density": {"method": "The volume that VASP's r²SCAN+rVV10 gave after the learned potential's quench.", "known_error": "It was 4% from the measured density (root mean square) in 45 oxide glasses and dense films.", "g_per_cm3": 6.23}, "thermal_conductivity": {"method": "Calculated by the harmonic theory of Allen and Feldman, in r²SCAN+rVV10 without spin, by our plane-wave PAW DFT code. That relaxed each cell's atoms again at its volume, to 0.003 eV/Å, and found its force constants by perturbation theory, at 500 eV and Γ. They were interpolated to 4×4×4 wavevectors, with the long-ranged forces of the Born charges. A mode's diffusivity sums its couplings to the others by the heat flux, and we gave that sum's delta function a Gaussian's standard deviation of 1.1 meV, which is four spacings of the lower half of the modes. The modes have Bose–Einstein statistics, and the structure is frozen at every temperature. Anharmonicity, the long free paths of sound waves, any electrons' heat and a film's interfaces are left out.", "known_error": "It usually reads low, and it failed its check on films. For about 55 bulk oxide glasses at room temperature, it gave a median 0.8 of the measured value, and 0.65 to 1.1 for eight in ten. About a quarter of those were measured as diffusivities, which we multiplied by our own heat capacities. For 19 oxide and nitride films the median was 0.8 too, but that range was 0.5 to 1.6, and it predicted the changes between one laboratory's films no better than assuming none. In–Zn and In–Ga–Zn oxides read 0.45 to 0.75, and no oxide of Hf or Zr could be checked. Other temperatures are nearly unchecked, and the cold values can be much lower still, as Si₃N₄'s was at 100 K.", "numerical_tests": "In tests on three to fourteen oxide cells each, other k-points, a higher cutoff or HSE06 moved the value at 300 K by under 2%. Twice the atoms moved Al₂O₃'s by 2%, and SiO₂'s by −1 ± 8%. VASP's force constants, with our own sum, agreed within 3% in two cells.", "cautions": ["Some of these results are doubtful; see the notes after them."], "at_300_k_w_per_m_k": 0.777, "its_standard_error_over_the_cells": 0.02, "by_cell_at_300_k_w_per_m_k": {"1": 0.82, "2": 0.787, "3": 0.676, "4": 0.742, "5": 0.809, "6": 0.828}, "thermal_diffusivity_at_300_k_mm2_per_s": 0.324, "by_temperature_w_per_m_k": {"100 K": 0.419, "150 K": 0.559, "200 K": 0.658, "250 K": 0.727, "300 K": 0.777, "400 K": 0.838, "500 K": 0.872, "600 K": 0.893}, "notes_on_the_results": {"cautions": ["In cell 3, some interpolated modes away from Γ are imaginary, and are left out."]}}, "minimum_thermal_conductivity": {"method": "Cahill and Pohl's formula, for comparison, with the speeds of sound from Voigt's averages of VASP's r²SCAN+rVV10 elastic constants. For those a learned potential proposed how the ions follow a strain.", "known_error": "For about 75 oxides and nitrides, the value at 300 K was a median 1.0 times the measured one, and 0.7 to 1.6 for eight in ten. Such cells' Young's moduli average about a fifth under the measured ones, so the speeds are probably a tenth low.", "longitudinal_and_transverse_speeds_km_per_s": [5.18, 2.68], "at_300_k_w_per_m_k": 0.94, "at_high_temperature_w_per_m_k": 1.1}, "thermodynamics": {"method": "Our harmonic sums over the same r²SCAN+rVV10 modes of our DFT code, at constant volume.", "known_error": "They weren't checked against measurements. They leave out anharmonicity, expansion, the glass transition and the configurational entropy.", "heat_capacity_j_per_g_k": {"100 K": 0.161, "150 K": 0.24, "200 K": 0.302, "250 K": 0.349, "300 K": 0.384, "400 K": 0.429, "500 K": 0.454, "600 K": 0.47}, "vibrational_entropy_at_300_k_j_per_k_and_mole_of_atoms": 19.8, "zero_point_energy_mev_per_atom": 68.6}, "vibrations": {"method": "Our sums over the same harmonic r²SCAN+rVV10 modes and Allen–Feldman diffusivities of our DFT code, with the cells pooled. A participation ratio is 1 where all atoms share a mode's energy equally.", "known_error": "They weren't checked against measurements. In four cells of various glasses, VASP's wavenumbers agreed within about 5 cm⁻¹ (root mean square). So small a cell describes the lowest band poorly, and overstates a localised mode's participation ratio.", "columns": ["per cent of the modes", "their mean diffusivity in mm²/s", "per cent of the conductivity at 300 K", "their mean participation ratio at Γ", "per cent of the infrared intensity at Γ, by the Born charges of every cell"], "by_wavenumber_per_cm": {"0 to 50": [1.4, 0.979, 5.7, 0.19, 0.1], "50 to 100": [7.2, 0.536, 15.5, 0.28, 0.9], "100 to 150": [10.2, 0.426, 17.2, 0.32, 1.7], "150 to 200": [9.6, 0.383, 14.3, 0.37, 3.8], "200 to 250": [9.2, 0.327, 11.3, 0.39, 5.6], "250 to 300": [8.3, 0.269, 8.0, 0.39, 7.8], "300 to 350": [6.3, 0.206, 4.4, 0.33, 8.2], "350 to 400": [5.3, 0.192, 3.2, 0.27, 9.6], "400 to 450": [6.0, 0.206, 3.6, 0.24, 9.6], "450 to 500": [6.2, 0.253, 4.2, 0.27, 12.7], "500 to 550": [5.9, 0.26, 3.8, 0.27, 10.9], "550 to 600": [5.6, 0.242, 3.1, 0.24, 9.3], "600 to 650": [4.9, 0.237, 2.4, 0.22, 7.9], "650 to 700": [4.9, 0.203, 1.8, 0.19, 4.8], "700 to 750": [4.6, 0.158, 1.2, 0.14, 3.4], "750 to 800": [2.8, 0.084, 0.3, 0.08, 2.2], "800 to 850": [1.3, 0.03, 0.0, 0.03, 1.2], "850 to 900": [0.2, 0.01, 0.0, 0.02, 0.2]}}, "dielectric_response": {"method": "Perturbation theory in r²SCAN+rVV10 by our DFT code, on a shifted 2×2×2 mesh, with the ions' part from the harmonic modes at Γ. One soft mode can dominate that part in a cell, so these are medians over every cell.", "known_error": "These weren't themselves checked against measurements. In 356 oxide cells both constants were a median 2% above those of a method in VASP, whose static constant erred by about 25% against measured oxides. That one was 1.6 to 1.8 times too high for five of nine films with much La or Zr, and only 0.4 to 0.6 of the four highest measured constants, those of Nb₂O₅, SrTa₂O₆, LaLuO₃ and a bismuth borate.", "electronic_dielectric_constant": 4.13, "static_dielectric_constant": 13.6, "mean_born_charges_e": {"Ga": 3.09, "In": 3.38, "O": -2.05, "Sn": 4.06}}, "run_times": ["r²SCAN+rVV10 relaxation, perturbation theory with a field and Allen–Feldman sums in our DFT code, 6 runs (98 to 103 atoms): 602 to 762 s each on 16 vCPUs (AMD EPYC)."]}